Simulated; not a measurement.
{"formula": "Rb3AsO4", "space_group": "Pnma", "property": "lattice thermal conductivity", "of": {"temperature_K": 600}, "method": {"name": "the phonons' Boltzmann equation with three-phonon, four-phonon and isotope scattering, and wave-like tunnelling between branches, on forces from r²SCAN", "program": "The DFT code, phono3py 4.13 and FourPhonon 1.3, with our own scripts for the force constants", "known_error": "In our tests near 300 K, some in PBEsol, crystals that were too anharmonic for this method or had imaginary modes came out at 0.3 to 4 times the measured value."}, "notes": ["The crystal is taken as perfectly ordered, and any mixing of its elements on one kind of site, as in a solid solution, would usually lower the conductivity, and greatly if their masses differ widely.", "An element's sites are numbered in the order in which the structure lists them.", "Wavevectors q are in the reciprocal axes of the conventional cell.", "The remaining notes are on the crystal's structure and ground state.", "The gap in r²SCAN is typically 20 to 30% too narrow, by our tests."], "caution": "Some of these results are doubtful; see the notes after them.", "structure": {"cell": {"a": 11.938, "b": 8.595, "c": 6.365}, "sites": [["Rb", "4c", 0.0701, 0.25, 0.138], ["Rb", "8d", 0.1446, 0.007, 0.696], ["As", "4c", 0.3859, 0.25, 0.7805], ["O", "4c", 0.266, 0.25, 0.925], ["O", "4c", 0.4962, 0.25, 0.9506], ["O", "8d", 0.1092, 0.5874, 0.1294]], "relaxed_in": "r²SCAN", "starting_structure": "a calculated one from the Materials Cloud three-dimensional crystals database, as copied in the data set Massive Atomic Diversity"}, "values": {"conductivity_W_per_m_K": null}, "ground_state": {"method": "r²SCAN", "program": "dft", "energy_above_hull_meV_per_atom": 0, "magnetic_order": "none"}, "notes_on_the_results": {"notes": ["The conductivity isn't settled, since at 600 K the calculated widths of its phonons are on average 29.7% of their frequencies, counting none as over 100%, and we trust this perturbation theory only up to 8%. Without four-phonon scattering, whose calculated rates are unsure once they are so high, the mean width would be 9.1%. The fitted force constants give no imaginary phonon.", "The solution itself came to 0.50 W/(m K), as a mean over directions. That and the figures below may be far off, and count as no values. In our tests, crystals that were too anharmonic mostly came out at 0.4 to 0.9 times their measured conductivities, but CuI at 4 times. The force constants were fitted to the forces in 46 randomly displaced supercells, with Born charges found by perturbation theory with r²SCAN.", "By direction, the solution came to 0.50 W/(m K) along a, 0.48 along b and 0.51 along c.", "The heat capacity is 1.91 MJ/(m³ K). In displacements as large as classical thermal motion's, the cubic forces are 28% of the harmonic ones. The strongest bonds set that figure, which says little of a loosely held atom. Over all the modes, most of which carry little heat, the phonons' widths are on average 29.7% of their frequencies, and would be 9.1% without four-phonon scattering. Four-phonon collisions make 38% of the scattering of those that carry the heat.", "Half of the heat is carried by phonons below 29 cm⁻¹, and nine tenths below 143, in a spectrum that reaches 832 and whose widest gap runs from 414 to 776. Half is carried by free paths of over 3.8 nm, in modes that hold 0.40% of the heat capacity. Half is carried by phonons that are faster than 1.9 km/s, and half by those that live longer than 1.7 ps. These medians follow whichever modes still carry the heat, so more scattering can raise them.", "By frequency, in steps of 50 cm⁻¹ from zero, the shares of the heat are 75, 13, 3, 2, 0, 0, 3 and 3%, with 2% above 400. By branch, counted from the lowest at each wavevector, the first 6 carry 28, 20, 21, 1, 2 and 1%, and the other 90 together 27%.", "These are the 8 modes with the largest shares of the heat on this mesh of 175 wavevectors, each with its number of equivalent wavevectors, its frequency, speed and lifetime, and their joint share: branch 1 at q = (0, 0, 1/7), ×2, 15 cm⁻¹, 1.9 km/s, 13 ps, 5.4%; branch 3 at q = (1/5, 0, 0), ×2, 20 cm⁻¹, 3.5 km/s, 5.8 ps, 5.2%; branch 3 at q = (0, 0, 1/7), ×2, 27 cm⁻¹, 3.5 km/s, 3.1 ps, 4.2%; branch 1 at q = (1/5, 0, 0), ×2, 11 cm⁻¹, 2.0 km/s, 14 ps, 4.0%; branch 3 at q = (1/5, 0, 1/7), ×4, 35 cm⁻¹, 3.6 km/s, 1.8 ps, 3.9%; branch 3 at q = (1/5, 1/5, 0), ×4, 35 cm⁻¹, 3.5 km/s, 1.3 ps, 2.8%; branch 1 at q = (1/5, 1/5, 1/7), ×8, 23 cm⁻¹, 1.9 km/s, 2.3 ps, 2.6%; branch 3 at q = (0, 1/5, 0), ×2, 28 cm⁻¹, 3.5 km/s, 1.7 ps, 2.3%. The modes nearest Γ also stand for the longer waves that the mesh misses, so their shares, and those of the lowest frequencies, depend on the mesh. The four-phonon rates are sampled at random, so the lifetime and share of a mode that is scattered mostly that way can be far off.", "It would be 26% higher without four-phonon scattering, the same with one isotope of each element, and the same by relaxation times. Tunnelling between modes gives 73% of it, or 0.36 W/(m K), which is left out of the shares of the heat above. Our own correction for the longest sound waves, which phono3py's mesh samples poorly, gives 5% of the conductivity. In grains of 100 nm, whose walls scatter every phonon, it is 0.49 W/(m K), or 98% as much. That includes 0.36 W/(m K) of tunnelling, which was calculated again with the walls' scattering added to the modes' widths. Of the heat in those grains, tunnelling aside, half is carried below 31 cm⁻¹ and nine tenths below 153, and the lowest three branches carry 66%. With tunnelling, the conductivity within such a grain is 0.49 W/(m K) along a, 0.48 along b and 0.49 along c. Tunnelling isn't calculated again for the mean values without four-phonon scattering and with one isotope of each element, but is held at 0.36 W/(m K).", "By the fitted force constants, the lowest optical mode at Γ is 40 cm⁻¹, with 85% of its kinetic energy on Rb (51% on Rb2 and 34% on Rb1) and 15% on O (11% on O3); and the lowest mode of the waves that double the cell, at q = (1/2, 0, 0), is 28 cm⁻¹, moving the atoms mostly along c, with 66% of its kinetic energy on Rb (43% on Rb2 and 24% on Rb1), 18% on As and 16% on O. Under 40 cm⁻¹ the fit can be off by tens of cm⁻¹, and can hide a weak instability. A mode can be low because its atoms are heavy, so these shares needn't show which atom is held most loosely.", "At 600 K its phonons are strongly damped. Heat then also shifts their frequencies, which is left out, and can change the value by a third or more.", "A separate calculation of its harmonic spectrum, by frozen waves, found no imaginary mode at its own wavevectors.", "The remaining notes are on the crystal's structure and ground state.", "Only estimates put some other structures of this formula higher, so one may still be lower. They rest partly on a stored DFT result in the DFT code's r²SCAN+rVV10, shifted by a fit to the scale of the DFT code's r²SCAN, and partly on a structure that a learned potential relaxed, and DFT didn't."]}, "run_times": {"this_property": ["Drawing of randomly displaced supercells: 2 s on 4 vCPUs (AMD EPYC).", "r²SCAN single point, 50 runs: from 10 s (96 atoms, 2 k-points) to 45 s (160 atoms, 4 k-points) on 16 vCPUs (AMD EPYC), summing to 18 min.", "r²SCAN DFPT permittivity and Born charges with their ground state (32 atoms, 18 k-points, further k-points of its own for the field's response): 29 s on 16 vCPUs (AMD EPYC).", "phono3py and FourPhonon, phonon Boltzmann transport with three-phonon scattering and randomly sampled four-phonon processes, after a fit of force constants to given forces (32 atoms, 175 three-phonon q-points): 6.7 min on 16 vCPUs (AMD EPYC).", "Together these used 6.7 vCPU-hours."]}}